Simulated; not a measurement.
{"property": "capture of carriers at a defect's level", "host": "α-Al₂O₃", "formula": "Al2O3", "space_group": "R-3c", "defect": "C on a site of O", "symbol": "C_O", "level": "(0/-1)", "series": ["Capture at the levels of C_O in α-Al₂O₃", "Capture at the (0/-1) level of C_O in α-Al₂O₃, alone and with a neighbouring defect", "Capture at the (0/-1) level of defects on a site of O in α-Al₂O₃", "Capture at the (0/-1) level of C on an anion's site, in several hosts"], "method": "Every value is calculated by DFT, and not measured, in our plane-wave PAW DFT code. Each is under its method's name: the screened hybrid HSE06; DD-r²SCAN, which is r²SCAN with a share of 1/ε∞ = 0.322 of unscreened exact exchange; the middle-range hybrid HISS; or plain r²SCAN, whose gap is too narrow. The cell has 190 sites, on r²SCAN's lattice, with one mean-value k-point and smooth cutoffs centred on 510 eV (HSE06 and HISS) and 540 eV (DD-r²SCAN and r²SCAN). Each charge's start came from a search of many sites, shapes and spins in r²SCAN and HSE06, on an earlier build. HSE06 relaxed those starts. To find two states that a downhill path joins, one charge's structure is then given the other charge and relaxed. Each method relaxed both states at those spins, and followed each along the line through the minima, with closed shells kept unpolarised. Lower electronic states were searched for at both minima's structures, and not at the other points. The points take a looser SCF tolerance than the default, which moved a test's energy by under 0.2 meV. Where the carrier leaves its orbital on the defect, the difference of the two curves is extended as a straight line. Levels have Kumagai and Oba's correction (Phys. Rev. B 89, 195205), and count from that method's own band edges. The ions beyond the cell are added, as a second vibration that a point charge displaces, to the relaxation energies, Huang–Rhys factors, light, barriers and cross-sections. Cross-sections follow Alkauskas, Yan and Van de Walle (Phys. Rev. B 90, 075202), on each method's anharmonic curves. All take HSE06's electron–phonon coupling with the bands within 26 meV of the edge, uncorrected for the cell's charge, and a point charge's Sommerfeld factor at HSE06's harmonic mean mass. That analysis is by our own code. There is no spin–orbit coupling, dispersion term, vibrational entropy or narrowing of the gap by vibrations.", "lab_check": {"result": "This kind missed most of the marks that were set before it was compared with measurements. Only its levels passed. The figures are HSE06's, mostly for Si, Ge and GaN, and no gate oxide or silicon nitride was checked.", "levels": "Passed in HSE06 and DD-r²SCAN, and missed in the other two. 55 of 57 were found, and missed by 0.13 eV on average (10% of the gap), and by up to 0.67. DD-r²SCAN's missed by 0.13, HISS's by 0.18 and r²SCAN's by 0.28. Differences within a host missed by 0.14 eV, which is 90% of their mean size, though those over 0.2 eV had the right sign in 93% of pairs. The only three in oxides (Ga₂O₃ and ZnO) were all about 0.4 eV too shallow (34 to 71% of their depth). HSE06's gaps of GaN and AlN are 8% too narrow, and the other hybrids' 5 to 16% too wide. Oxides' gaps may be further off.", "relaxation_energies": "Missed. 20 were too large by 0.17 eV on average (53% of the measured mean), as an offset and not a factor, and the other hybrids' were larger still. In GaN about 0.07 eV of that comes from how the measured ones are defined. Changes within a host were good to 28%, and those over 0.1 eV had the right sign in 96% of pairs. Ten phonon energies were 37% too low, largely as they leave out the ions beyond the cell.", "light": "Missed. All 16 energies were too low, by 0.45 eV on average (17%; DD-r²SCAN's missed by 12% and HISS's by 11%) and by up to 1.3 in ZnO, though changes over 0.2 eV within a host all had the right sign. Ten widths in GaN were within 11% on average, but their order was unreliable.", "cross_sections": "Missed badly. 30 of 44 got a value. The 16 that release under three times their relaxation energy were off by a median factor of 10, and by up to 10⁵. The other 14 were off by a median factor of about 6,000, and by up to 10¹⁰ or more, nearly all too low, as were all 7 at attractive centres.", "barriers": "Missed. The cross-sections' own had a value for only 11, which missed by 0.02 eV on average, or as much as their size. Of the 16 classical barriers on the curves, 8 were under 0.1 eV, and the rest were 0.12 to 2.3 eV. So a high barrier or a small cross-section here doesn't show that the real capture is slow."}, "known_error": "A random sample, of 69 levels of 25 defects, was repeated in HSE06 in a cell about twice as large, at one k-point. In gaps over 2 eV the levels moved by 0.3% of the gap on average, the relaxation energies by 1.5% of their mean and the barriers by 5% of theirs. In narrower gaps those were 1.3%, 7% and 27%, the last mostly in a few cases. Cross-sections typically moved under twofold, but at worst by over 10⁵ (in Ge). By the later, fuller set of those repeats, about one in nine distances between the minima, and one in seven Huang–Rhys factors, moved by 10% or more. Searching 26 crossings in all coordinates changed their barriers by about 20% of their mean, and lowered 5 by over 0.1 eV. In a small cell, VASP's HSE06 repeated 172 sums of the two relaxation energies to 0.3% of their mean in the wider gaps, and to 0.5% in the narrower. In one more it ended in another electronic state, and was 55% higher. A barrier that rests on an extended curve is rough. Searching 61 defects again, with three times the random moves, found a lower state at 7 of their 183 stable charges (4%).", "definitions": "Q is the mass-weighted distance along the straight line from the higher charge's minimum (x = 0) to the lower's (x = 1). A charge's relaxation energy is its energy at the other's structure above its own minimum. Its phonon energy is from the cell's curvature along Q about that minimum, and its Huang–Rhys factor counts the phonons in its relaxation. A barrier on the curves is the least classical energy at which the two states meet, with the carrier at its band's edge. Tunnelling or a crossing off the line can make a real activation energy far lower, and a repulsive centre's field adds to it. Marcus's is (released − λ)²/4λ, for the mean relaxation energy λ, where the two are within twofold. A capture is inverted if it releases more than the final charge's relaxation energy. Light's energies are vertical ones, between the level and that band's edge. They're given where they lie in the gap and both charges keep the carrier on the defect, and don't show that it glows. A width is at half height, for a Gaussian. It takes one vibration along the line for all those in the cell, and so is narrower than they would give wherever soft and stiff ones both take part. A cross-section is for direct capture by many phonons alone, into one final structure, and is the coefficient over √(3kT/m), with the density-of-states mass. It leaves out capture through excited or hydrogen-like states, other vibrations, Auger capture and light, so a real one can be far larger. The carrier is taken to be in its band, though many oxides trap holes by themselves. A host's atom between the sites, with an empty site beside it, has sometimes just swung aside by about 1 Å, with its bonds whole. A small v is a vacancy.", "band_gap_eV": {"HSE06": 8.11, "DD-r²SCAN": 10.15, "HISS": 9.45, "r²SCAN": 7.15}, "level_above_valence_band_eV": {"HSE06": 3.74, "DD-r²SCAN": 4.88, "HISS": 4.42, "r²SCAN": 3.01}, "distance_between_the_minima_u½Å": {"HSE06": 1.5, "DD-r²SCAN": 1.53, "HISS": 1.53, "r²SCAN": 1.47}, "longest_move_of_an_atom_Å": {"HSE06": 0.11, "DD-r²SCAN": 0.11, "HISS": 0.11, "r²SCAN": 0.11}, "part_of_each_relaxation_energy_from_ions_beyond_the_cell_eV": 0.39, "states": [{"charge": 0, "net_spin_μB": 2, "structure_in_HSE06": "One C lies on a 4-fold site of O, with 4 Al at 1.94 to 2.09 Å.", "relaxation_energy_eV": {"HSE06": 1.41, "DD-r²SCAN": 1.51, "HISS": 1.53, "r²SCAN": 1.35}, "phonon_energy_meV": {"HSE06": 62, "DD-r²SCAN": 63, "HISS": 63, "r²SCAN": 61}, "Huang_Rhys_factor": {"HSE06": 20.0, "DD-r²SCAN": 21.0, "HISS": 22.0, "r²SCAN": 19.0}}, {"charge": -1, "net_spin_μB": 1, "structure_in_HSE06": "One C lies on a 4-fold site of O, with 4 Al at 1.88 to 1.97 Å.", "relaxation_energy_eV": {"HSE06": 1.45, "DD-r²SCAN": 1.54, "HISS": 1.56, "r²SCAN": 1.42}, "phonon_energy_meV": {"HSE06": 64, "DD-r²SCAN": 65, "HISS": 65, "r²SCAN": 64}, "Huang_Rhys_factor": {"HSE06": 20.0, "DD-r²SCAN": 21.0, "HISS": 21.0, "r²SCAN": 20.0}}], "electron_capture": {"reaction": "C_O(0) + e⁻ → C_O(-1)", "centre": "neutral", "energy_released_eV": {"HSE06": 4.37, "DD-r²SCAN": 5.27, "HISS": 5.02, "r²SCAN": 4.14}, "Marcus's_barrier_eV": {"HSE06": 1.51, "DD-r²SCAN": 2.29, "HISS": 1.96, "r²SCAN": 1.37}, "emitted_light_eV": {"HSE06": 2.92, "DD-r²SCAN": 3.73, "HISS": 3.46, "r²SCAN": 2.73}, "its_width_at_0_K_eV": {"HSE06": 0.78, "DD-r²SCAN": 0.8, "HISS": 0.8, "r²SCAN": 0.77}, "absorbed_light_that_frees_the_carrier_eV": {"HSE06": 5.78, "DD-r²SCAN": 6.78, "HISS": 6.55, "r²SCAN": 5.5}, "doubts_on_the_cross_section": "In HSE06 the capture releases over three times its relaxation energy, where one vibration gives far too little, and other routes usually take over.", "direct_multiphonon_cross_section_at_300_K_cm²": {"HSE06": "under 1e-24", "DD-r²SCAN": "under 1e-24", "HISS": "under 1e-24", "r²SCAN": "under 1e-24"}, "in_HSE06": {"coupling_eV_per_u½Å": 0.0086, "coupling_taken_at": "C_O(-1)", "Sommerfeld_factor_at_300_K": 1.0}}, "hole_capture": {"reaction": "C_O(-1) + h⁺ → C_O(0)", "centre": "attractive", "energy_released_eV": {"HSE06": 3.74, "DD-r²SCAN": 4.88, "HISS": 4.42, "r²SCAN": 3.01}, "barrier_rests_on_an_extended_curve_in": "HSE06, DD-r²SCAN and HISS", "Marcus's_barrier_eV": {"HSE06": 0.93, "DD-r²SCAN": 1.84, "HISS": 1.35, "r²SCAN": 0.48}, "emitted_light_eV": {"HSE06": 2.33, "DD-r²SCAN": 3.37, "HISS": 2.9, "r²SCAN": 1.66}, "its_width_at_0_K_eV": {"HSE06": 0.76, "DD-r²SCAN": 0.79, "HISS": 0.79, "r²SCAN": 0.73}, "absorbed_light_that_frees_the_carrier_eV": {"HSE06": 5.2, "DD-r²SCAN": 6.42, "HISS": 5.98, "r²SCAN": 4.42}, "doubts_on_the_cross_section": "The coupling along the line is very weak, as it is where symmetry forbids it, so other vibrations, or a band just past the edge, may carry the capture. An attractive centre often captures much faster through its hydrogen-like states.", "direct_multiphonon_cross_section_at_300_K_cm²": {"HSE06": "under 1e-24", "DD-r²SCAN": "under 1e-24", "HISS": "under 1e-24", "r²SCAN": 8e-22}, "in_HSE06": {"coupling_eV_per_u½Å": 0.0003, "coupling_taken_at": "C_O(0)", "Sommerfeld_factor_at_300_K": 15.0}}, "agreement_between_methods": {"the_level_lies": {"in the gap's lower half": "HSE06, DD-r²SCAN, HISS and r²SCAN"}, "the_lower_barrier_on_the_curves_is": {"the hole's": "HSE06, DD-r²SCAN, HISS and r²SCAN"}, "the_electron's_capture_is": {"inverted": "HSE06, DD-r²SCAN, HISS and r²SCAN"}, "the_hole's_capture_is": {"inverted": "HSE06, DD-r²SCAN, HISS and r²SCAN"}, "range_of_λ_among_the_hybrids_as_percent_of_its_mean": 7}, "atoms_in_HSE06": {"orbital_that_takes_the_carrier": "By Löwdin's projections at x = 0.5 and one k-point, which can make like atoms differ, it has 63% on C1 (mostly p), 5% on O1 (mostly p) and 5% on O2 (mostly p), and 0% on the half of the atoms that is furthest from the defect.", "bonds_and_near_distances_that_change_most_Å_from_0_to_-1": ["Al4–C1 2.092 → 1.966", "Al3–C1 2.091 → 1.966", "Al2–O5 1.881 → 1.952", "O3–Al1 1.991 → 2.061", "O6–Al1 1.882 → 1.952", "O4–Al2 1.991 → 2.060"], "columns": "atom | place at x = 0, in Å from the defect's middle | move to x = 1, in Å | moments at x = 0 and 1, in μB | Bader charges likewise", "nearest_atoms": ["Al1 | -0.85 -1.47 -0.93 | 0.08 0.03 0.07 | 0.09 0.05 | 2.56 2.54", "Al2 | 1.70 0.00 0.93 | -0.07 -0.06 -0.07 | 0.09 0.05 | 2.56 2.54", "Al3 | -0.72 1.39 1.39 | 0.03 0.00 -0.08 | 0.10 0.06 | 2.57 2.56", "Al4 | -0.84 1.32 -1.39 | -0.01 -0.03 0.08 | 0.10 0.06 | 2.57 2.56", "O1 | -2.23 1.34 -0.02 | -0.09 0.06 0.00 | 0.06 0.01 | -1.71 -1.73", "O2 | -0.05 2.60 0.02 | 0.00 0.11 -0.01 | 0.06 0.01 | -1.71 -1.73", "O4 | 0.91 1.27 2.25 | 0.00 0.01 0.01 | 0.00 0.00 | -1.73 -1.73", "O5 | 3.09 -0.01 2.19 | -0.02 -0.02 -0.02 | 0.00 0.00 | -1.73 -1.73", "O6 | -1.54 -2.68 -2.19 | 0.02 0.01 0.02 | 0.00 0.00 | -1.73 -1.73"]}, "curves_in_HSE06": {"columns": "x | Q in u½Å | the cell's energy in eV above its own minimum, of C_O(0) | of C_O(-1). Brackets mark a point that the curve leaves out, as one charge's electrons are changing their state there or before it, and a dash one that wasn't obtained.", "points": ["-1.60 | -2.41 | 2.598 | 6.828", "-1.18 | -1.76 | 1.399 | 4.841", "-0.77 | -1.15 | 0.599 | 3.241", "-0.37 | -0.56 | 0.140 | 1.970", "0.00 | 0.00 | 0.000 | 1.059", "0.25 | 0.37 | 0.064 | 0.600", "0.50 | 0.75 | 0.254 | 0.269", "0.75 | 1.12 | 0.572 | 0.068", "1.00 | 1.50 | 1.017 | 0.000", "1.36 | 2.04 | 1.879 | 0.143", "1.74 | 2.60 | 3.047 | 0.605", "2.11 | 3.17 | (4.330) | 1.406", "2.51 | 3.76 | – | 2.608"]}, "host_crystal": {"primitive_cell_Å": ["-4.7596 0.0000 0.0000", "2.3798 -4.1219 0.0000", "-2.3798 1.3740 4.3321"], "supercell_matrix": [[-2, -3, -1], [0, 2, -1], [3, 0, -1]], "nearest_image_Å": 12.7, "means_over_directions_in_r²SCAN": {"optical_permittivity": 3.1, "static_permittivity": 10.1, "mean_longitudinal_optical_phonon_meV": 108}, "masses_of_one_band_and_valley_in_HSE06": {"electron": {"density_of_states": 0.38, "harmonic_mean": 0.38}, "hole": {"density_of_states": 2.1, "harmonic_mean": 0.9}}}, "run_times": ["HSE06 relaxation and search for lower electronic states in our DFT code, 3 runs (190 atoms): 19 to 23 s each on one H100.", "HSE06 in our DFT code: both charges' relaxations, the points of both curves, and the searches for lower electronic states (190 atoms): 171 s on one H100.", "HSE06 relaxation of the perfect supercell, and band edges in the primitive cell, in our DFT code (190 atoms): 22 s on one H200.", "HSE06 electron–phonon couplings with the band edges in our DFT code (190 atoms): 135 s on one H100.", "DD-r²SCAN in our DFT code: both charges' relaxations, the points of both curves, and the searches for lower electronic states (190 atoms): 287 s on one H100.", "DD-r²SCAN relaxation of the perfect supercell, and band edges in the primitive cell, in our DFT code (190 atoms): 14 s on one H200.", "HISS in our DFT code: both charges' relaxations, the points of both curves, and the searches for lower electronic states (190 atoms): 259 s on one H100.", "HISS relaxation of the perfect supercell, and band edges in the primitive cell, in our DFT code (190 atoms): 28 s on one H200.", "r²SCAN in our DFT code: both charges' relaxations, the points of both curves, and the searches for lower electronic states (190 atoms): 884 s on 32 vCPUs (AMD EPYC 9755).", "r²SCAN relaxation of the perfect supercell, and band edges in the primitive cell, in our DFT code (190 atoms): 12 s on 32 vCPUs (AMD EPYC)."]}